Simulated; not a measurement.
{"what": "The passage of one Mn atom through monolayer 1H-WSe₂ with one Se vacancy in the upper face.", "series": ["Metals through monolayer 1H-WSe₂ with one Se vacancy in the upper face (the metal changes)", "Mn through openings in monolayer 1H-WSe₂ (the opening changes)", "Mn through sheets with one chalcogen vacancy in the upper face (the sheet changes)"], "method": "Plane-wave PAW DFT in our DFT code, with a smooth cutoff about 480 eV, Gaussian smearing of 0.01 eV, a dipole correction and a search for lower electronic states at each minimum and top. Structures, and every value that names no other method, are from r²SCAN+rVV10 on Γ alone, at its own lattice constant. The values of HSE06+rVV10, rev-vdW-DF2, RPBE are single points at those structures, and not their own minima or saddles. HSE06's rVV10 has our DFT code's own fitted damping. RPBE has no dispersion. Each value under energies includes the change that r²SCAN+rVV10 gave on a Γ-centred 3×3 k-mesh. The periodic cell is neutral, with one guest, and the sheet free-standing, with no substrate, metal film or field. Energies are static, with no zero-point or thermal terms, and with collinear spin and no spin–orbit coupling.", "search": "The learned potential PET-MAD-S 1.6 proposed the structures: it dropped the atom on up to ten spots of each face (or of one, where they're alike) and put it at 16 random places in the sheet, all within 2.5 Å of the defect's middle, and relaxed 14 ways through, of which 3 had their minima relaxed in DFT. The minima and tops given here were then relaxed in r²SCAN+rVV10, with every atom free and the cell fixed, the tops by a climbing elastic band. The atom was also dropped into the widest channel, and straight over the potential's best landing, in r²SCAN+rVV10 itself. The path is the lowest over all those hops, which may be joined through copies by symmetry. Hops that looked far lower than the highest weren't climbed. No path was tried on which the atom stays behind in place of one of the sheet's, so a lower route may exist.", "lab_check": "The barriers are unchecked, as we found no measured one for a metal's passage through a known opening. Against related measurements, mostly on supported sheets or bulk crystals, r²SCAN+rVV10 missed two of our marks. Taking a top under the free atom's energy plus 0.3 eV as passable, it gave 4 of 5 reported outcomes (3 of them inferred with DFT's help), but not the only one that was blocked, Au at bilayer silica. For K on graphene it gave a binding 46% (0.46 eV) stronger, and a height just over 7% lower, than those on graphite, against marks of 25% and 7%. It met our marks on 6 bond lengths in graphene's holes (1.2% off on average; 4 are EXAFS fits of N-doped carbon powders) and on adatoms' sites and magnetism (5 of 6 right, but not Co's site).", "known_errors": "The search can miss a lower path or minimum. A second one, with other random starts and twice the effort, moved 5 of 58 random cases' barriers by over 0.1 eV: one down by 0.4 eV (53%), and four up by 8 to 14%. Another learned potential led DFT to a barrier over 0.1 eV lower in 2 of 27 (by 4 to 5%), and to such a deeper minimum in 1 of 28 (by 7% of its binding). Cells about twice as large moved 10 barriers by 0.05 eV on average (1.5% of their mean, but 45% of the smallest), and their binding energies by up to 7%, though the cases that depend most on the k-mesh weren't among them. In 4 cases VASP, on the same structures, differed by up to 0.02 eV in the barrier (at most 8%) and up to 0.13 eV in the binding energy (29% of that one).", "definitions": "A minimum counts if the guest has pulled none of the sheet's atoms from its place and lies within 3.3 Å of the defect's axis, or else only where no other was found. A landing is the lowest such one that an atom dropped from that side relaxed into, which can lie within the sheet, or at which the proposed paths stopped at over 2.2 Å from the middle on that side, if the way from there has the same top. A barrier is the path's top over that landing, so it leaves out the energy to get away again afterwards. The binding energy is the free atom's and the empty sheet's, less that of the deepest minimum that counts, which needn't lie on the path. A height is over the sheet's middle plane, as that lies about the atom. The solid metal is Mn started in its antiferromagnetic γ form, which in r²SCAN+rVV10 slides to bcc.", "empty_sheet": {"cell": "W27Se53", "unstrained_lattice_constant_A": 3.299, "faces_are_alike": false, "widest_straight_channel_radius_to_the_nuclei_A": 1.81, "cell_moment_muB": {"r²SCAN+rVV10": 0.0, "HSE06+rVV10": 0.0, "rev-vdW-DF2": 0.0, "RPBE": 0.0}, "highest_filled_and_lowest_empty_level_from_the_upper_vacuum_eV": {"r²SCAN+rVV10": [-5.37, -4.03], "HSE06+rVV10": [-5.6, -3.85]}, "about": "This is the lowest form that was found from starts near the plain cut. One whose atoms have hopped to other sites could be lower.", "largest_move_as_the_opening_relaxed_A": 0.21}, "free_atom_moment_muB": {"r²SCAN+rVV10": 5.0, "HSE06+rVV10": 5.0, "rev-vdW-DF2": 5.0, "RPBE": 5.0}, "outcome": "In r²SCAN+rVV10 the cell's moment is 3 μB at the upper landing and 1 at the top, so the barrier assumes that the spin changes freely on the way.", "energies": {"barrier_from_above_eV": {"r²SCAN+rVV10": 3.63, "HSE06+rVV10": 4.48, "rev-vdW-DF2": 2.79, "RPBE": 3.2}, "barrier_from_below_eV": {"r²SCAN+rVV10": 1.38, "HSE06+rVV10": 2.33, "rev-vdW-DF2": 0.19, "RPBE": 0.81}, "binding_energy_eV": {"r²SCAN+rVV10": 3.31, "HSE06+rVV10": 3.01, "rev-vdW-DF2": 3.26, "RPBE": 2.66}, "top_over_the_free_atom_eV": {"r²SCAN+rVV10": 0.32, "HSE06+rVV10": 1.47, "rev-vdW-DF2": -0.47, "RPBE": 0.54}, "deepest_minimum_over_the_solid_metal_eV": {"r²SCAN+rVV10": 0.14}, "top_over_the_solid_metal_eV": {"r²SCAN+rVV10": 3.78}, "deepest_minimum_over_an_adatom_on_the_perfect_sheet_eV": {"r²SCAN+rVV10": -2.8, "HSE06+rVV10": -2.74, "rev-vdW-DF2": -2.9, "RPBE": -2.75}, "top_over_an_adatom_on_the_perfect_sheet_eV": {"r²SCAN+rVV10": 0.83, "HSE06+rVV10": 1.74, "rev-vdW-DF2": -0.11, "RPBE": 0.45}}, "agreement": {"barrier_from_above": "The 4 functionals span 1.69 eV (47% of r²SCAN+rVV10's value), and agree on the sign.", "binding_energy": "The 4 functionals span 0.65 eV (20% of r²SCAN+rVV10's value), and agree on the sign.", "top_over_the_free_atom": "The 4 functionals span 1.94 eV (606% of r²SCAN+rVV10's value), and differ in sign."}, "rates": {"about": "log₁₀ of the passages a second of an atom at the upper landing, by Arrhenius's law with an assumed, and not calculated, attempt frequency of 10¹³ per second. It leaves out getting away on the far side, and the atom's leaving by easier ways.", "at_100_C": {"r²SCAN+rVV10": -36.0, "HSE06+rVV10": -47.5, "rev-vdW-DF2": -24.7, "RPBE": -30.2, "spread_in_decades": 22.8}, "at_400_C": {"r²SCAN+rVV10": -14.2, "HSE06+rVV10": -20.5, "rev-vdW-DF2": -7.9, "RPBE": -11.0, "spread_in_decades": 12.7}}, "landing_from_above": {"height_A": 1.85, "nearest_neighbours_A": {"W": [2.63, 2.63, 2.63]}, "guest_hirshfeld_moment_muB": 3.89, "guest_bader_charge_e": 0.55, "largest_move_of_a_sheet_atom_A": 0.1, "cell_moment_muB": {"r²SCAN+rVV10": 3.0, "HSE06+rVV10": 3.0, "rev-vdW-DF2": 3.0, "RPBE": 3.0}, "highest_filled_and_lowest_empty_level_from_the_upper_vacuum_eV": {"r²SCAN+rVV10": [-5.08, -3.8], "HSE06+rVV10": [-5.31, -3.67]}}, "landing_from_below": {"height_A": -3.41, "nearest_neighbours_A": {"Se": [2.63, 2.64, 2.64]}, "guest_hirshfeld_moment_muB": 5.4, "guest_bader_charge_e": 0.7, "largest_move_of_a_sheet_atom_A": 0.13, "cell_moment_muB": {"r²SCAN+rVV10": 5.0, "HSE06+rVV10": 5.0, "rev-vdW-DF2": 5.0, "RPBE": 5.0}, "highest_filled_and_lowest_empty_level_from_the_upper_vacuum_eV": {"r²SCAN+rVV10": [-4.55, -3.91], "HSE06+rVV10": [-4.84, -3.75]}}, "top_of_the_path": {"height_A": -0.28, "nearest_neighbours_A": {"W": [2.3, 2.3, 2.33], "Se": [2.38, 2.4, 2.45, 2.53, 2.56]}, "guest_hirshfeld_moment_muB": 1.5, "guest_bader_charge_e": 0.42, "sheet_bonds_opened": ["Se–W from 2.52 to 3.14 Å"], "largest_move_of_a_sheet_atom_A": 0.5, "cell_moment_muB": {"r²SCAN+rVV10": 1.0, "HSE06+rVV10": 1.0, "rev-vdW-DF2": 1.0, "RPBE": 1.0}, "highest_filled_and_lowest_empty_level_from_the_upper_vacuum_eV": {"r²SCAN+rVV10": [-4.9, -4.37], "HSE06+rVV10": [-5.06, -4.37]}, "energy_of_bending_the_sheet_alone_eV": 3.66}, "path": {"about": "From above to below, in r²SCAN+rVV10, without the finer mesh. Energies count from the landing from above, and the images' include the smearing's entropy.", "steps": [{"minimum_eV": 0.0, "height_A": 1.85, "nearest_neighbours_A": {"W": [2.63, 2.63, 2.63]}}, {"hop": "climbed", "top_eV": 3.58, "images_height_A": [1.85, 1.74, 1.31, 0.8, 0.43, 0.07, -0.28, -0.44, -0.63], "images_eV": [0.0, 0.23, 1.29, 2.26, 2.66, 3.06, 3.58, 3.37, 3.27], "images_cell_moment_muB": [3.0, 3.0, 3.0, 1.0, 1.0, 1.0, 1.0, 1.0, 1.0]}, {"minimum_eV": 3.27, "height_A": -0.63, "nearest_neighbours_A": {"W": [2.26, 2.43, 2.48], "Se": [2.32, 2.36, 2.46, 2.49]}}, {"hop": "climbed", "top_eV": 3.43, "images_height_A": [-0.63, -0.93, -1.35, -1.66, -2.05, -2.22, -2.37, -2.52, -2.7], "images_eV": [3.27, 3.43, 3.28, 3.32, 3.28, 3.34, 3.06, 2.86, 2.74], "images_cell_moment_muB": [1.0, 1.0, 3.0, 3.0, 3.0, 3.0, 3.0, 3.0, 3.0], "its_dips_relaxed": [{"minimum_eV": 3.07, "height_A": -2.08, "nearest_neighbours_A": {"Se": [2.23, 2.29, 2.55], "W": [2.65, 3.0, 3.05]}}, {"minimum_eV": 3.07, "height_A": -2.08, "nearest_neighbours_A": {"Se": [2.23, 2.29, 2.55], "W": [2.65, 3.0, 3.04]}}]}, {"minimum_eV": 2.74, "height_A": -2.7, "nearest_neighbours_A": {"Se": [2.34, 2.34, 2.38], "W": [2.68]}}, {"hop": "climbed", "top_eV": 2.76, "images_height_A": [-2.7, -2.83, -3.17, -3.41, -3.41], "images_eV": [2.74, 2.76, 2.32, 2.25, 2.25], "images_cell_moment_muB": [3.0, 5.0, 5.0, 5.0, 5.0]}, {"minimum_eV": 2.25, "height_A": -3.41, "nearest_neighbours_A": {"Se": [2.63, 2.64, 2.64]}}], "crosses_this_far_from_the_axis_A": 1.7, "higher_paths_tops_eV": [3.97, 4.33]}, "structures": {"about": "Cartesian positions in Å, from r²SCAN+rVV10, of the guest and of 24 of the sheet's atoms about its way.", "cell": [[14.846, 8.572, 0.0], [-14.846, 8.572, 0.0], [0.0, 0.0, 17.0]], "empty": ["W 3.27 -1.89 -0.04", "Se 4.90 -2.83 1.66", "Se 4.95 -2.86 -1.66", "W 1.53 0.88 -0.10", "Se 3.18 0.00 1.62", "Se 3.28 0.02 -1.70", "W 4.92 0.96 0.00", "W -1.53 0.88 -0.10", "Se 0.00 0.00 -1.87", "Se -1.59 2.75 1.62", "Se -1.66 2.83 -1.70", "W 0.00 3.77 -0.04", "Se 1.59 2.75 1.62", "Se 1.66 2.83 -1.70", "W 3.29 3.78 0.00", "W -3.27 -1.89 -0.04", "Se -1.59 -2.75 1.62", "Se -1.62 -2.85 -1.70", "W 1.63 -4.74 0.00", "W 0.00 -1.77 -0.10", "Se 1.59 -2.75 1.62", "Se 1.62 -2.85 -1.70", "Se -3.18 0.00 1.62", "Se -3.28 0.02 -1.70"], "landing_from_above": ["Mn 0.00 0.00 1.75", "W 3.28 -1.90 -0.03", "Se 4.92 -2.84 1.66", "Se 4.96 -2.87 -1.66", "W 1.62 0.94 -0.10", "Se 3.21 -0.01 1.64", "Se 3.32 -0.01 -1.72", "W 4.93 0.95 0.00", "W -1.62 0.94 -0.10", "Se 0.00 0.00 -1.79", "Se -1.60 2.79 1.64", "Se -1.65 2.88 -1.72", "W 0.00 3.79 -0.03", "Se 1.60 2.79 1.63", "Se 1.65 2.88 -1.72", "W 3.28 3.79 0.00", "W -3.28 -1.90 -0.03", "Se -1.61 -2.78 1.63", "Se -1.67 -2.87 -1.72", "W 1.64 -4.74 0.00", "W 0.00 -1.87 -0.10", "Se 1.61 -2.78 1.64", "Se 1.67 -2.87 -1.72", "Se -3.21 -0.01 1.64", "Se -3.32 -0.01 -1.72"], "landing_from_below": ["Mn 1.74 1.00 -3.55", "W 3.25 -1.90 -0.05", "Se 4.89 -2.83 1.66", "Se 4.95 -2.88 -1.66", "W 1.59 0.95 -0.20", "Se 3.17 0.03 1.56", "Se 3.37 -0.02 -1.75", "W 4.94 0.97 -0.03", "W -1.54 0.84 -0.10", "Se -0.03 -0.03 -1.90", "Se -1.58 2.73 1.61", "Se -1.68 2.82 -1.69", "W -0.01 3.78 -0.05", "Se 1.61 2.75 1.57", "Se 1.67 2.94 -1.76", "W 3.31 3.80 -0.03", "W -3.28 -1.90 -0.03", "Se -1.60 -2.76 1.64", "Se -1.65 -2.88 -1.71", "W 1.63 -4.75 0.01", "W -0.07 -1.79 -0.11", "Se 1.56 -2.74 1.60", "Se 1.61 -2.87 -1.70", "Se -3.17 -0.01 1.63", "Se -3.30 0.02 -1.70"], "top_of_the_path": ["Mn 1.66 -0.93 -0.41", "W 3.66 -2.08 -0.13", "Se 5.05 -2.92 1.73", "Se 5.18 -2.99 -1.81", "W 1.28 1.29 0.07", "Se 3.13 0.01 1.46", "Se 3.44 -0.07 -1.77", "W 4.98 0.96 -0.02", "W -1.54 1.05 -0.05", "Se -0.05 -0.04 -1.80", "Se -1.61 2.85 1.69", "Se -1.67 2.93 -1.68", "W -0.04 3.91 0.02", "Se 1.55 2.97 1.83", "Se 1.61 2.93 -1.69", "W 3.25 3.80 0.05", "W -3.30 -1.92 -0.04", "Se -1.69 -2.86 1.66", "Se -1.87 -2.98 -1.90", "W 1.66 -4.78 -0.08", "W -0.32 -2.11 -0.23", "Se 1.61 -2.71 1.39", "Se 1.68 -2.93 -1.82", "Se -3.15 0.02 1.62", "Se -3.28 0.04 -1.66"]}, "run_times": ["relaxation with r²SCAN+rVV10 in our DFT code (3 atoms): 8 s on 8 vCPUs (AMD EPYC).", "starting structures, relaxed by the learned potential PET-MAD-S 1.6 (80 atoms): 46 s on 4 vCPUs (AMD EPYC).", "r²SCAN+rVV10 relaxations in our DFT code, with searches for lower electronic states, 38 runs (80 to 81 atoms): 137 to 1,442 s each on 16 vCPUs (AMD EPYC, Intel Xeon).", "a search for resting places and paths, by the learned potential PET-MAD-S 1.6 (81 atoms): 2,574 s on 8 vCPUs (AMD EPYC).", "r²SCAN+rVV10 climbing elastic band in our DFT code, with a search for lower electronic states at its top, 6 runs (81 atoms): 1,327 to 3,592 s each on 16 vCPUs (AMD EPYC, Intel Xeon).", "single points in our DFT code, with searches for lower electronic states, by r²SCAN+rVV10, rev-vdW-DF2, RPBE, 5 runs (1 to 81 atoms): 38 to 2,583 s each on 16 vCPUs (AMD EPYC, Intel Xeon).", "HSE06+rVV10 single point in our DFT code, started from r²SCAN+rVV10's, with searches for lower electronic states, 3 runs (81 atoms): 1,701 to 2,776 s each on 16 vCPUs (AMD EPYC, Intel Xeon).", "single points in our DFT code, with searches for lower electronic states, by r²SCAN+rVV10 (80 atoms): 1,222 s on 16 vCPUs (Intel Xeon).", "HSE06+rVV10 single point in our DFT code, started from r²SCAN+rVV10's, with searches for lower electronic states, 2 runs (1 to 80 atoms): 14 to 50 s each on one H200.", "r²SCAN+rVV10 relaxation of the solid metal in our DFT code (2 atoms): 13 s on 8 vCPUs (AMD EPYC)."]}